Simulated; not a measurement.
{"formula": "Ti4AlN2", "space_group": "Cmcm", "property": "Bader charges", "method": {"name": "r²SCAN, with Bader's analysis of the density", "program": "our DFT code", "known_error": "In our tests on over 100 crystals, our DFT code's and VASP's mean charges of an element differed by 0.01 e in the median, and by about 0.3 e at most, in perchlorates, where our DFT code's match a calculation with all the electrons."}, "notes": ["Sites are numbered by element in the order of the structure's list, and are given only where an element's atoms differ by 0.05 e or more.", "A Bader charge is not an oxidation state: in a salt it's usually smaller, and in an alloy it also counts how the atoms share the space.", "Our own script averages the atoms' charges, and gives any maximum of the density on a bond between two like atoms of a non-metal or metalloid to those atoms.", "Electrons between the atoms, as in an electride, count as an atom's unless the density has a maximum there."], "structure": {"cell": {"a": 3.099, "b": 10.407, "c": 10.863}, "sites": [["Ti", "4a", 0, 0, 0], ["Ti", "4c", 0, 0.4091, 0.25], ["Ti", "8f", 0, 0.2584, 0.6017], ["Al", "4c", 0, 0.1088, 0.25], ["N", "8f", 0, 0.3657, 0.0598]], "relaxed_in": "r²SCAN", "starting_structure": "a calculated one from the Alexandria database"}, "values": {"mean_charges_e": {"Ti": 1.27, "Al": -1.27, "N": -1.9}, "charges_of_unlike_sites_e": {"Ti1": 1.56, "Ti2": 0.91, "Ti3": 1.3}, "mean_basin_volumes_Å3": {"Ti": 10.6, "Al": 21.3, "N": 11.9}}, "ground_state": {"method": "r²SCAN", "program": "our DFT code", "energy_above_hull_meV_per_atom": 73, "magnetic_order": "none"}, "run_times": {"this_property": ["Our DFT code, r²SCAN single point with Bader charges (14 atoms, 576 k-points): 14 s on 16 vCPUs (AMD EPYC)."]}}